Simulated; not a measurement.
{"series": "Y adatoms on faces of Pd", "what_changes": "the face", "about": "These values are gathered from the members' own records, and the series may have further members that aren't given here. A pair of members is compared in the methods that have both. The methods disagree on it if two put it in opposite orders, each by more than any stated margin, and it's otherwise too close to tell if one is within that margin. Signs are counted likewise. A percentage is null where the mean size is within the margin. Agreement between methods doesn't show that they're right.", "quantities": [{"quantity": "barrier for hopping, in the easiest direction, in eV", "methods_and_checks": ["Plane-wave PAW in the DFT code. Sites and paths were searched on a learned potential that was corrected to each member's first method, and were converged in every semilocal one, while any hybrid's values are single points. A barrier for hopping is the highest saddle on the lowest route that was found from the adatom's lowest site to a copy of it, less that site's energy. On flat faces, mostly of metals, r²SCAN+rVV10's barriers have a median error of 26% against 87 measurements, which misses our mark of 20%."], "members": [{"member": "Pd(100)", "note": "Its own record lists a doubt.", "PBEsol": 0.711, "r²SCAN+rVV10": 0.698, "RPBE": 0.66}, {"member": "Pd(111)", "note": "Its own record lists a doubt.", "PBEsol": 0.115, "r²SCAN+rVV10": 0.105, "RPBE": 0.091}], "agreement": {"margin": 0.02, "all methods": {"on_each_member's_sign": {"agree": 2, "disagree": 0}, "on_each_pair's_order": {"agree": 1, "disagree": 0}}, "r²SCAN+rVV10 against PBEsol": {"on_each_member's_sign": {"agree": 2, "disagree": 0}, "on_each_pair's_order": {"agree": 1, "disagree": 0}, "mean_difference": -0.0115, "mean_absolute_difference_as_percent_of_the_mean_size": 2.8, "mean_absolute_difference_in_changes_between_members_as_percent_of_their_mean_size": 0.5}, "RPBE against PBEsol": {"on_each_member's_sign": {"agree": 2, "disagree": 0}, "on_each_pair's_order": {"agree": 1, "disagree": 0}, "mean_difference": -0.0375, "mean_absolute_difference_as_percent_of_the_mean_size": 9.1, "mean_absolute_difference_in_changes_between_members_as_percent_of_their_mean_size": 4.5}}}, {"quantity": "adsorption energy, in eV", "methods_and_checks": ["Plane-wave PAW in the DFT code. Sites and paths were searched on a learned potential that was corrected to each member's first method, and were converged in every semilocal one, while any hybrid's values are single points. An adsorption energy is from the clean slab and the free atom, and is negative where the atom binds. Against 26 measured adsorption energies of metal atoms, nearly all on metals, r²SCAN+rVV10's median error is 26% (0.53 eV; always guessing the measured median gives 15%), and it binds too strongly in 21. That misses our mark of 10%."], "members": [{"member": "Pd(100)", "note": "Its own record lists a doubt.", "PBEsol": -7.54, "r²SCAN+rVV10": -7.249, "RPBE": -6.291}, {"member": "Pd(111)", "note": "Its own record lists a doubt.", "PBEsol": -7.171, "r²SCAN+rVV10": -6.865, "RPBE": -5.945}], "agreement": {"margin": 0.02, "all methods": {"on_each_member's_sign": {"agree": 2, "disagree": 0}, "on_each_pair's_order": {"agree": 1, "disagree": 0}}, "r²SCAN+rVV10 against PBEsol": {"on_each_member's_sign": {"agree": 2, "disagree": 0}, "on_each_pair's_order": {"agree": 1, "disagree": 0}, "mean_difference": 0.299, "mean_absolute_difference_as_percent_of_the_mean_size": 4.1, "mean_absolute_difference_in_changes_between_members_as_percent_of_their_mean_size": 4.1}, "RPBE against PBEsol": {"on_each_member's_sign": {"agree": 2, "disagree": 0}, "on_each_pair's_order": {"agree": 1, "disagree": 0}, "mean_difference": 1.24, "mean_absolute_difference_as_percent_of_the_mean_size": 16.8, "mean_absolute_difference_in_changes_between_members_as_percent_of_their_mean_size": 6.2}}}]}